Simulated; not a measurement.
{"formula": "Bi2GeS4", "space_group": "R-3m", "property": "band gap", "method": {"name": "HSE06, without phonons or spin–orbit coupling, but for the values that name the coupling", "program": "dft", "known_error": "In our tests on 56 compounds of Tl, Pb or Bi, HSE06 without spin–orbit coupling missed the measured gap by 0.5 eV on average, and was usually too wide."}, "notes": ["The change that spin–orbit coupling makes to the gap is from HSE06 made self-consistent with it.", "In our tests on 16 gaps under 4 eV, HSE06 with the coupling was 0.2 eV narrower than measured on average, and it can be 1 eV narrower in an ionic crystal.", "Coordinates of k are in the reciprocal axes of the conventional cell.", "The remaining notes are on the crystal's structure and ground state.", "The ground state's two gaps alone don't show whether spin–orbit coupling has inverted the bands."], "caution": "The crystal's structure or ground state is in some doubt; see the notes after the results.", "values": {"band_gap_eV": 1.22, "gap_type": "direct", "valence_top_at": "zone-boundary point k = (0, 0, 1.5)", "conduction_bottom_at": "zone-boundary point k = (0, 0, 1.5)", "least_direct_gap_eV": 1.22, "band_gap_with_spin_orbit_eV": 0.74, "gap_type_with_spin_orbit": "indirect, but nearly direct", "least_direct_gap_with_spin_orbit_eV": 0.76}, "structure": {"cell": {"a": 3.959, "c": 37.549}, "sites": [["Bi", "6c", 0, 0, 0.4238], ["Ge", "3a", 0, 0, 0], ["S", "6c", 0, 0, 0.1294], ["S", "6c", 0, 0, 0.2936]], "relaxed_in": "r²SCAN+rVV10", "starting_structure": "a calculated one, made by putting other elements into a structure from the Materials Project or the Crystallography Open Database and relaxing it with the learned potential PET-OMat"}, "ground_state": {"method": "r²SCAN+rVV10", "program": "dft", "energy_above_hull_meV_per_atom": 68, "band_gap_eV": 0.93, "band_gap_with_spin_orbit_eV": 0.48, "magnetic_order": "none"}, "notes_on_the_results": {"notes": ["The remaining notes are on the crystal's structure and ground state.", "Another structure of this formula, one built by analogy with a form of PbBi₂S₄, in space group Pnma, lies 9 meV per atom below the crystal."]}, "run_times": {"this_property": ["HSE06 single point with band energies (7 atoms, 100 k-points, bands at 3 k-points): 34 s on 16 vCPUs (AMD EPYC).", "HSE06+SOC single point with band energies (7 atoms, 100 k-points, bands at 2 k-points): 3.0 min on 16 vCPUs (AMD EPYC).", "Together these used 57 vCPU-minutes."]}}